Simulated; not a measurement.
{"formula": "CaNiGaSi", "space_group": "R3m", "property": "optical response and colour of a metal", "method": {"name": "r²SCAN", "program": "dft", "known_error": "In our tests on 21 metals, its reflectance near 633 nm missed the measured one by 4 percentage points in the median, but by 19 to 28 in copper, TiN and AuAl₂, and in an earlier test by 38 in VN."}, "notes": ["The spectrum is that of independent particles, without local fields or spin–orbit coupling. The free electrons' damping isn't calculated, but taken as 0.1 eV. The transitions between bands are smeared by 0.1 eV, and their lifetimes, which would smooth peaks and dips, are left out.", "A reflectance is a flat surface's at normal incidence, and the colour is that of its mirror reflection in daylight. They and ε are means over polarisations. The film is free-standing and has that mean ε, and the sunlight is AM1.5G. The sphere is far smaller than the wavelength, and a value for a range is a mean over photon energy.", "The lowest plasmon is taken as the first energy at which ε₁ rises through zero with an ε₂ under 2, or under 5 if that zero is sharp. The strongest peak of energy loss can lie far higher. Over 8 eV ε₁ often grazes zero, so the plasmon can be many eV wide, and another zero could have counted. Its energy hasn't been tested against measurement."], "values": {"unscreened_plasma_energy_of_free_electrons_eV": 5.01, "least_unscreened_plasma_energy_over_polarisations_eV": 4.36, "polarisation_of_plasmon_and_onset": "across c", "lowest_plasmon_eV": 14.4, "interband_onset_eV": null, "reflectance_percent": {"450 nm": 37, "550 nm": 46, "633 nm": 47, "650 nm": 48}, "permittivity_at_633_nm": {"ε1": -2.4, "ε2": 11}, "interband_ε2": {"0.5 eV": 37, "0.75 eV": 19, "1 eV": 16, "1.25 eV": 13, "1.5 eV": 9.9, "2 eV": 10, "3 eV": 8.2, "5 eV": 7.5}, "plasmonic_quality_−ε1/ε2_at_633_nm": 0.22, "colour_CIELAB": {"L*": 73, "a*": -4, "b*": 7, "C*": 8}, "sunlight_absorbed_by_an_opaque_piece_percent": 45, "daylight_through_a_10_nm_film_percent": 39, "width_of_hyperbolic_range_eV": 0.0, "absorption_of_a_small_sphere_in_water_um2_per_um3": {"400 to 700 nm": 23, "700 to 1350 nm": 10}, "mean_interband_ε2_from_800_to_2500_nm": 17}, "structure": {"cell": {"a": 3.961, "c": 16.242}, "sites": [["Ca", "3a", 0, 0, 0], ["Ni", "3a", 0, 0, 0.1929], ["Ga", "3a", 0, 0, 0.7964], ["Si", "3a", 0, 0, 0.5412]], "relaxed_in": "r²SCAN", "starting_structure": "a calculated one from the Alexandria database"}, "ground_state": {"method": "r²SCAN", "program": "dft", "energy_above_hull_meV_per_atom": 100, "magnetic_order": "none"}, "notes_on_the_results": {"notes": ["The free electrons' plasma energy is 5.01 eV (5.3 across c and 4.4 along c). The plasmon is given for light polarised across c, where the crystal conducts best. That polarisation's ε₁ first rises through zero at 2.79 eV, but with an ε₂ of 6.9 that is too damped to count as a plasmon. The lowest zero that is sharp, or has little loss, is the plasmon at 14.40 eV.", "Up to 8 eV, the mean ε₂ of the transitions between bands has local peaks of 13 at 1.8 eV and 9.9 at 4.0 eV. For light polarised across c, the ε₂ of the transitions between bands is already over 1 at 0.3 eV, the lowest energy that is looked at, so no onset is given. A clear window, in which it stays under 1 just above the plasmon, is looked for only where the plasmon lies under 5 eV.", "At 633 nm, by axis, ε is −5.2 + 14i across c and 3.3 + 6.0i along c. Depending on the polarisation, it reflects 57% across c and 27% along c, a contrast of 29 points by the unrounded values.", "Between 0.5 and 5 eV, a small sphere of it in water absorbs with its most prominent peak at 2.72 eV, where its cross-section for each volume is 33 μm² per μm³ and ε is −1.2 + 7.0i for the polarisation that absorbs most. By 5 eV that cross-section has risen further, to 57. The sphere's plasmon needs ε₁ near −3.5 and a small ε₂.", "From 4.01 eV to 6.15 eV, ε₁ is negative for one polarisation and positive for another, and that is the widest of several such stretches. But to count as hyperbolic it has to be larger in size than ε₂ in both, and no such range is 0.05 eV wide. Within that stretch it comes nearest at 4.48 eV, where ε is −2.7 + 7.3i across c and 3.8 + 5.0i along c."]}, "run_times": {"this_property": ["r²SCAN single point with independent-particle optics (4 atoms, 864 k-points, 56 bands, k·p interpolation between the k-points): 25 s on 4 vCPUs (AMD EPYC)."]}}